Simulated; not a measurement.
{"formula": "BiMn2O2(PO4)", "space_group": "Pnma", "property": "effective masses", "method": {"name": "r²SCAN+U without spin–orbit coupling or phonons, as the bare bands' conductivity masses, averaged over each edge's carriers at 300 K", "program": "The DFT code and BoltzTraP2 26.3.1", "known_error": "We have no test on magnets, whose masses depend strongly on the functional and the U."}, "notes": ["A carrier's mass is the harmonic mean over directions.", "The distance to the next band is the least at one k-point, among the states within 0.1 eV of the edge.", "Spin–orbit coupling on its heavy atoms can change the masses markedly.", "The moments are held in their order, which a real crystal may have lost at 300 K. Another order, even of nearly the same energy, can halve or double a heavy mass.", "Values are capped at 50 mₑ. A heavier mass is only rough, and the interpolation's noise can make it far too light.", "These masses can depend strongly on the U, and with the same U two codes differed by a quarter in one of our tests. Real carriers in such a crystal may hop as small polarons, which are left out.", "Coordinates of k are in the reciprocal axes of the conventional cell.", "The remaining notes are on the crystal's structure and ground state.", "In our tests on oxides, the gap in r²SCAN with a U missed measured ones by 0.5 eV on average, and was about as often too wide as too narrow.", "With spin–orbit coupling a gap in r²SCAN+U is usually too narrow, so it needn't be nearer the real one than the gap without.", "r²SCAN+U can choose the wrong magnetic order, or give one to a crystal that really has none."], "caution": "The crystal's structure or ground state is in some doubt; see the notes after the results.", "values": {"electron_mass_mₑ": 1.0, "electron_masses_by_direction_mₑ": {"along b": 0.53, "along c": 1.0, "along a": 48}, "electron_density_of_states_mass_mₑ": 2.0, "effective_density_of_conduction_states_at_300_K_per_cm3": 7.2e+19, "conduction_bottom_at": "zone-boundary point k = (0.5, 0, 0.5)", "distance_to_the_next_conduction_band_of_its_spin_eV": 0.01, "hole_mass_mₑ": 2.6, "hole_masses_by_direction_mₑ": {"along b": 1.1, "along c": 4.2, "along a": "over 50"}, "hole_density_of_states_mass_mₑ": 3.6, "effective_density_of_valence_states_at_300_K_per_cm3": 1.7e+20, "valence_top_at": "Γ", "distance_to_the_next_valence_band_of_its_spin_eV": 0.05}, "structure": {"cell": {"a": 12.091, "b": 5.389, "c": 8.109}, "sites": [["Bi", "4c", 0.0947, 0.25, 0.0123], ["Mn", "4c", 0.3982, 0.25, 0.1902], ["Mn", "4c", 0.4017, 0.25, 0.7931], ["P", "4c", 0.1974, 0.25, 0.4685], ["O", "4c", 0.2394, 0.25, 0.2891], ["O", "4c", 0.294, 0.25, 0.5902], ["O", "8d", 0.0057, 0.5027, 0.8341], ["O", "8d", 0.1263, 0.013, 0.492]], "relaxed_in": "r²SCAN+U (U = 1.7 eV on Mn)", "starting_structure": "a calculated one from the Materials Project"}, "ground_state": {"method": "r²SCAN+U", "program": "dft", "energy_above_hull_meV_per_atom": 0, "magnetic_order": "antiferromagnetic"}, "notes_on_the_results": {"notes": ["Holes, whose edge lies at Γ: 1.07 mₑ along b, 4.22 along c and 1700 along a, with a harmonic mean of 2.56. Their density-of-states mass, with all bands and valleys, is 3.56 mₑ. At the edge's own wavevector, the next band of its spin lies 0.11 eV lower. Among the states within 0.1 eV of the edge, that vertical distance falls to about 0.05 eV.", "The remaining notes are on the crystal's structure and ground state.", "The ground state's band edges weren't searched for again with spin–orbit coupling, so its gap with that may be too wide."]}, "run_times": {"this_property": ["r²SCAN+U single point with band energies, 5 runs (40 atoms, 105 k-points, spin-polarised): from 58 s (bands at 35 k-points) to 3.3 min (bands at 320 k-points) on 16 vCPUs (AMD EPYC), summing to 13 min.", "BoltzTraP2, band interpolation and Boltzmann transport (40 atoms, 12 bands, 391 irreducible k-points): 5 s on 4 vCPUs (AMD EPYC).", "Together these used 3.4 vCPU-hours."]}}